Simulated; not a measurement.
{"formula": "Ca6InN5", "space_group": "P6_3/mcm", "property": "electric field gradients and quadrupole couplings", "method": {"name": "r²SCAN", "program": "dft", "known_error": "In our tests on 74 crystals, 83 quadrupole couplings of various elements lay typically 10% from the measured ones, and within 25% four times in five, though small ones can be far off."}, "notes": ["The gradients are for atoms at rest. Vzz is the tensor's principal value of largest size. A coupling is the size of eQVzz/h, for the isotope's tabulated quadrupole moment Q (Stone, IAEA, INDC(NDS)-0833, 2021). A site's number counts its element's sites in the structure's order.", "Spin–orbit coupling is left out, which can move the gradients at and beside In. In our tests it moved some heavy elements' by next to nothing, and Bi's in Bi₂Se₃ by over half."], "caution": "Some of these results are doubtful; see the notes after them.", "values": {"sites": {"Ca": {"Vzz_1e21_V_per_m2": 2.99, "asymmetry": 0.53, "isotope": "43Ca", "quadrupole_coupling_size_MHz": 2.95, "highest_NQR_line_MHz": 0.613}, "In": {"Vzz_1e21_V_per_m2": 37.4, "asymmetry": 0.0, "Vzz_axis": "along c", "isotope": "115In", "quadrupole_coupling_size_MHz": 698, "highest_NQR_line_MHz": 116}, "N1": {"Vzz_1e21_V_per_m2": -1.55, "asymmetry": 0.0, "isotope": "14N", "quadrupole_coupling_size_MHz": 0.765, "highest_NQR_line_MHz": 0.573}, "N2": {"Vzz_1e21_V_per_m2": 2.42, "asymmetry": 0.82, "isotope": "14N", "quadrupole_coupling_size_MHz": 1.2, "highest_NQR_line_MHz": 1.14}}}, "structure": {"cell": {"a": 6.464, "c": 12.29}, "sites": [["Ca", "12k", 0.4187, 0, 0.121], ["In", "2a", 0, 0, 0.25], ["N", "4d", "1/3", "2/3", 0], ["N", "6g", 0.6831, 0, 0.25]], "relaxed_in": "r²SCAN", "starting_structure": "a guess, made by putting other elements into another crystal's structure, and relaxing or resizing it with learned potentials"}, "ground_state": {"method": "r²SCAN", "program": "dft", "energy_above_hull_meV_per_atom": 70, "magnetic_order": "none"}, "notes_on_the_results": {"notes": ["By Löwdin's projections, In's p orbital along the axis of Vzz holds 0.58 electrons, and the two across it 0.58 each on average. These counts move charge from anions to cations, so they compare only between sites with like neighbours, and to about 0.03 electron. In our tests an imbalance of under 0.2 electron followed the gradient poorly.", "Where the asymmetry is near 1, Vzz's sign and axis say little.", "The remaining notes are on the crystal's structure and ground state.", "At its size, the gap in r²SCAN is typically 20 to 40% too narrow, by our tests, and can be under half the real one."]}, "run_times": {"this_property": ["r²SCAN single point with electric field gradients (24 atoms, 108 k-points): 14 s on 4 vCPUs (AMD EPYC).", "r²SCAN single point (24 atoms, 108 k-points): 21 s on 4 vCPUs (AMD EPYC).", "Together these used 2.3 vCPU-minutes."]}}